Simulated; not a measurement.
{"formula": "ErPdSb", "space_group": "F-43m", "property": "effective masses", "method": {"name": "r²SCAN without spin–orbit coupling or phonons, as the bare bands' conductivity masses, averaged over each edge's carriers at 300 K", "program": "Our DFT code and BoltzTraP2 26.3.1", "known_error": "We have no test with 4f electrons in the core, and in our tests against HSE06 with spin–orbit coupling, r²SCAN's mean masses were 8% off for the electrons of 12 semiconductors and 13% off for the holes of nine, which were mostly too light."}, "notes": ["The distance to the next band is the least at one k-point, among the states within 0.1 eV of the edge.", "Spin–orbit coupling on its heavy atoms can change the masses markedly.", "Real 4f levels, which are left out, can lie within the gap, and then take the place of a band edge.", "Spin–orbit coupling splits a degenerate valence top, and in our tests on nine cubic crystals made the holes' density-of-states mass 1.8 times lighter.", "The remaining notes are on the crystal's structure and ground state.", "Er is calculated as trivalent, with its 4f electrons held in the core, so their moment and levels are left out. Its PAW file is pslibrary's, regenerated with an added f projector that was set by agreement with VASP.", "The ground state's values with spin–orbit coupling are our DFT code's without it, plus the changes that VASP finds in r²SCAN, since our DFT code can't add it with our PAW files that hold 4f electrons in the core."], "caution": "The crystal's structure or ground state is in some doubt; see the notes after the results.", "structure": {"cell": {"a": 6.518}, "sites": [["Er", "4a", 0, 0, 0], ["Pd", "4c", 0.25, 0.25, 0.25], ["Sb", "4b", 0.5, 0.5, 0.5]], "relaxed_in": "r²SCAN", "starting_structure": "a calculated one from the Materials Project"}, "values": {"electron_mass_mₑ": 0.54, "electron_density_of_states_mass_mₑ": 2.4, "effective_density_of_conduction_states_at_300_K_per_cm3": 9.6e+19, "conduction_bottom_at": "X", "distance_to_the_next_conduction_band_eV": 1.84, "hole_mass_mₑ": 0.2, "hole_density_of_states_mass_mₑ": 0.61, "effective_density_of_valence_states_at_300_K_per_cm3": 1.2e+19, "valence_top_at": "Γ", "distance_to_the_next_valence_band_eV": 0.0}, "ground_state": {"method": "r²SCAN", "program": "our DFT code", "energy_above_hull_meV_per_atom": 0, "magnetic_order_without_4f_moments": "none"}, "notes_on_the_results": {"notes": ["Three bands meet at the valence top.", "The remaining notes are on the crystal's structure and ground state.", "Without spin–orbit coupling, a narrow gap in r²SCAN of a compound of Sb, Te, Hg or Tl can be too wide as well as too narrow."]}, "run_times": {"this_property": ["Our DFT code, r²SCAN single point with band energies, 7 runs (3 atoms, 7×7×7 k-mesh): from 5 s (bands at 1 k-point) to 12 s (bands at 320 k-points) on 4 vCPUs (AMD EPYC), summing to 62 s.", "BoltzTraP2, band interpolation and Boltzmann transport (3 atoms, 4 bands, 536 irreducible k-points): 29 s on 4 vCPUs (Intel Xeon).", "Together these used 6.1 vCPU-minutes."]}}